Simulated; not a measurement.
{"formula": "AuInZrTe3", "space_group": "Cmcm", "property": "band gap", "method": {"name": "HSE06, without phonons or spin–orbit coupling, but for the values that name the coupling", "program": "dft", "known_error": "In our tests HSE06 closed several narrow gaps, of up to 0.3 eV, and an optical one of 0.75 eV. A zero can also be false where the real crystal has a lower symmetry."}, "notes": ["The calculation keeps the crystal's symmetry, so it could miss a gap that needs orbitals or charges to order, or atoms to pair."], "caution": "The crystal's structure or ground state is in some doubt; see the notes after the results.", "structure": {"cell": {"a": 4.094, "b": 14.965, "c": 10.829}, "sites": [["Au", "4c", 0, 0.4626, 0.25], ["In", "4c", 0, 0.767, 0.25], ["Zr", "4a", 0, 0, 0], ["Te", "4c", 0, 0.0849, 0.25], ["Te", "8f", 0, 0.3606, 0.0429]], "relaxed_in": "r²SCAN+rVV10", "starting_structure": "a calculated one from the Open Quantum Materials Database"}, "values": {"band_gap_eV": 0.0, "band_gap_with_spin_orbit_eV": 0.0}, "ground_state": {"method": "r²SCAN+rVV10", "program": "dft", "energy_above_hull_meV_per_atom": 106, "band_gap_eV": 0.0, "band_gap_with_spin_orbit_eV": 0.0, "magnetic_order": "none"}, "notes_on_the_results": {"notes": ["The bands touch, cross or nearly do, so any gap is under 0.05 eV.", "The band edges aren't followed once the gap has closed, so how far the bands overlap or have crossed is unknown.", "When HSE06 is made self-consistent with spin–orbit coupling, any gap is still under 0.05 eV.", "The remaining notes are on the crystal's structure and ground state.", "The ground state's bands, in r²SCAN+rVV10, touch or overlap only slightly, and that functional can close a real gap."]}, "run_times": {"this_property": ["HSE06 single point with band energies (12 atoms, 81 k-points, bands at 10 k-points): 46 s on 16 vCPUs (AMD EPYC).", "HSE06+SOC single point with band energies (12 atoms, 81 k-points, bands at 2 k-points): 12 min on 16 vCPUs (Intel Xeon).", "Together these used 3.3 vCPU-hours."]}}